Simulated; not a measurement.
{"formula": "K9Sm3Si12O32F2", "space_group": "P-1", "property": "effective masses", "method": {"name": "r²SCAN without spin–orbit coupling or phonons, as the bare bands' conductivity masses, averaged over each edge's carriers at 300 K", "program": "Our DFT code and BoltzTraP2 26.3.1"}, "notes": ["A carrier's mass is the harmonic mean over directions.", "The distance to the next band is the least at one k-point, among the states within 0.1 eV of the edge.", "Real 4f levels, which are left out, can lie within the gap, and then take the place of a band edge.", "Values are capped at 50 mₑ. A heavier mass is only rough, and the interpolation's noise can make it far too light.", "Coordinates of k are in the reciprocal axes of the conventional cell.", "The remaining notes are on the crystal's structure and ground state.", "Sm is calculated as trivalent, with its 4f electrons held in the core, so their moment and levels are left out. Its PAW file is pslibrary's, regenerated with an added f projector that was set by agreement with VASP.", "Sm's empty 4f level may really lie below the conduction band, and narrow the gap.", "The gap in r²SCAN is usually too narrow, unless a real 4f level lies inside it."], "caution": "Some of these results are doubtful; see the notes after them.", "structure": {"cell": {"a": 6.918, "b": 11.401, "c": 11.496, "alpha": 87.44, "beta": 89.57, "gamma": 80.16}, "sites": [["K", "1a", 0, 0, 0], ["K", "2i", 0.2302, 0.385, 0.9816], ["K", "2i", 0.3294, 0.1518, 0.7862], ["K", "2i", 0.3298, 0.1924, 0.2205], ["K", "2i", 0.4854, 0.6698, 0.488], ["Sm", "1f", 0.5, 0, 0.5], ["Sm", "2i", 0.0153, 0.5153, 0.665], ["Si", "2i", 0.0519, 0.2326, 0.5115], ["Si", "2i", 0.1566, 0.9109, 0.3029], ["Si", "2i", 0.1622, 0.8604, 0.6902], ["Si", "2i", 0.188, 0.6958, 0.1617], ["Si", "2i", 0.2181, 0.6645, 0.8844], ["Si", "2i", 0.4807, 0.4827, 0.2582], ["O", "2i", 0.0027, 0.3488, 0.788], ["O", "2i", 0.0105, 0.7876, 0.6257], ["O", "2i", 0.0273, 0.3752, 0.5185], ["O", "2i", 0.0419, 0.9914, 0.7242], ["O", "2i", 0.0449, 0.6003, 0.8454], ["O", "2i", 0.116, 0.8171, 0.4073], ["O", "2i", 0.1881, 0.8373, 0.1827], ["O", "2i", 0.2115, 0.6852, 0.0224], ["O", "2i", 0.217, 0.7947, 0.8185], ["O", "2i", 0.2662, 0.1632, 0.5425], ["O", "2i", 0.3116, 0.4163, 0.3096], ["O", "2i", 0.3447, 0.5159, 0.6518], ["O", "2i", 0.3434, 0.9684, 0.3287], ["O", "2i", 0.3548, 0.8702, 0.6186], ["O", "2i", 0.394, 0.6239, 0.2191], ["O", "2i", 0.435, 0.582, 0.8635], ["F", "2i", 0.2459, 0.1576, 0.004]], "relaxed_in": "r²SCAN", "starting_structure": "a measured one from the Crystallography Open Database"}, "values": {"electron_mass_mₑ": 0.53, "electron_masses_by_direction_mₑ": {"at 8° from the normal to the ac plane": 0.52, "at 14° from [10−1]": 0.53, "at 16° from [101]": 0.54}, "electron_density_of_states_mass_mₑ": 0.53, "effective_density_of_conduction_states_at_300_K_per_cm3": 9.6e+18, "conduction_bottom_at": "Γ", "distance_to_the_next_conduction_band_eV": 1.11, "hole_mass_mₑ": 7.8, "hole_masses_by_direction_mₑ": {"at 3° from a": 2.8, "at 4° from the normal to the ac plane": 38, "normal to the ab plane": "over 50"}, "hole_density_of_states_mass_mₑ": 8.3, "effective_density_of_valence_states_at_300_K_per_cm3": 6e+20, "valence_top_at": "zone-boundary point k = (0, 0, 0.5)", "distance_to_the_next_valence_band_eV": 0.01}, "ground_state": {"method": "r²SCAN", "program": "our DFT code", "energy_above_hull_meV_per_atom": 0, "magnetic_order_without_4f_moments": "none"}, "notes_on_the_results": {"notes": ["The valence band comes within 0.02 eV of its top at Γ too.", "Holes, whose edge lies at the zone-boundary point k = (0, 0, 0.5): 2.81 mₑ at 3° from a, 37.6 at 4° from the normal to the ac plane and 880 normal to the ab plane, with a harmonic mean of 7.82. Their band comes within 0.02 eV of that edge at Γ, where the gap counts as direct. Their density-of-states mass, with all bands and valleys, is 8.29 mₑ. At the edge's own wavevector, the next band lies 0.04 eV lower. Among the states within 0.1 eV of the edge, that vertical distance falls to about 0.01 eV."], "on_the_method": {"known_error": "We have no test on bands as narrow as its holes', whose masses depend strongly on the functional, and whose real carriers often hop as small polarons."}}, "run_times": {"this_property": ["Our DFT code, r²SCAN single point with band energies, 5 runs (58 atoms, 12 k-points): from 26 s (bands at 31 k-points) to 2.2 min (bands at 227 k-points) on 16 vCPUs (AMD EPYC), summing to 7.7 min.", "BoltzTraP2, band interpolation and Boltzmann transport (58 atoms, 13 bands, 491 irreducible k-points): 4 s on 4 vCPUs (AMD EPYC).", "Together these used 2.1 vCPU-hours."]}}